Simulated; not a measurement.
{"material": "ZrO2 with Ca on 6.25% of the cation sites and compensating vacancies on 3.12% of the O sites, as a (001) film at -2% biaxial strain", "series": ["ZrO2 with n Ca on cation sites and n anion vacancies, in a cell of 32 formula units, as a (001) film at -2% strain: the number n changes", "Fluorite oxides with 2 Ca on cation sites and 2 anion vacancies, in a cell of 32 formula units, as a (001) film at -2% strain: the host changes", "ZrO2 with 2 X on cation sites and 2 anion vacancies, in a cell of 32 formula units, as a (001) film at -2% strain: the element X changes", "ZrO2 with 2 Ca on cation sites and 2 anion vacancies, in a cell of 32 formula units, as a (001) film: the strain changes"], "method": "Plane-wave PAW DFT in our DFT code, with static nuclei, in a neutral periodic cell of 32 formula units, Zr30Ca2O62. Structures were searched with the learned potential PET-MAD, which also proposed the steps, and relaxed on r²SCAN+rVV10's forces at the k-point (¼, ¼, ¼). Values in r²SCAN, PBEsol and LDA are each relaxed again in that functional, on its own lattice, and HSE06's are single points on the r²SCAN+rVV10 structures. Energies, gaps and charges are taken on four k-points that include Γ, after a search for lower electronic states, which also tries spin in the main method, and in the others if the gap is narrow. A gap is between the last filled and the first empty level there, a defect's included. The smooth cutoff is centred at 570 eV, or 510 eV in HSE06. The film is a bulk cell with no surfaces, whose plane is held at this strain from the same composition's stress-free polar phase (positive is tensile). It can stretch and shear out of that plane. The polar phase's long axis is a, its polar and spacer layers alternate along b, and its polar axis is c. Space groups are those of the pure oxides. Each phase was tested for a plateau by relaxing its atoms further, towards 0.001 eV/Å, and then its cell if they moved, and any fall of over 0.5 meV per formula unit was kept. The cations are in one fixed quasi-random arrangement. Coordinations are Hoppe's effective ones, with their weighted bond lengths. PET-MAD tried each compensating vacancy or guest anion on each site in turn, separately in each stress-free phase. With several such vacancies that reaches only a few of their arrangements, so a phase's lowest one may lie several to tens of meV per formula unit under the one that is given. The search for the tetragonal phase leans against forms in which Hf and Zr lose their eighth bond, and of two searches for a sevenfold phase, one that keeps it whole is preferred to one that half collapses. Each rival phase is clamped to the same plane, in the lowest of the orientations that fit it best. The polar phase has the film's named orientation, and is listed again in its own lowest one, which is the fair match for its rivals. Lattices are in the first one's axes. The orientations that are tried follow the pure phase's shape and symmetry, so with dopants or vacancies an untried one can lie lower. The other methods keep the main one's orientations, which needn't be their lowest, as the functionals differ in how far they favour a denser one. A phase that wasn't found may last in an orientation that fits less well. Two cells' levels are lined up by the mean electrostatic potential at their O atoms. There is no vibrational, surface or interface energy.", "known_errors": ["The checks against measurements give mean differences, for r²SCAN+rVV10 unless another method is named. Our marks were set beforehand. A value's is in brackets, and changes between compositions or stresses have to be within 50% of their size, with 80% going the right way.", "The polar phase's lattice constants, against measured ones of HfO2 with Ce, Y or Zr and of ZrO2: 0.6% off on 16 values (mark 1%). This met our marks.", "The HSE06 gap, against a film of Hf0.5Zr0.5O2: 6% too high on 1 value (mark 10%). This met our marks.", "The tetragonal phase's energy over the monoclinic's at 0 K, against the heats of that change in hot HfO2 and ZrO2: 28% too high on 2 values (mark 30%); the change is 98% off. This missed our marks.", "Whether the dopants with which one lab found a high remanent polarisation (Y, La, Sr, Ba, Nd, Sm and Er) favour polar over monoclinic HfO2, at 6.25%, more than those with a low one (Al, Ga, In, Mg, Co and Ni): 42 of 42 pairs go the right way. This met our marks. The order within either group wasn't tested.", "Which way HfO2's phases move with more Y, Sr, Ba, Mg or Ce, against experiment: 5 of 6 go the right way. This met our marks. The wrong one is Mg's.", "Other dopants weren't checked, nor the effects of vacancies or strain.", "VASP's r²SCAN+rVV10 differs by 6% on 23 energies (of 36 meV per formula unit on average).", "In undoped crystals, on 33 energies (of 47 meV per formula unit on average), the differences from the RPA are 6% for r²SCAN+rVV10, 33% for r²SCAN, 13% for PBEsol, 35% for LDA and 50% for HSE06.", "A doped cell's stress-free phases are searched twice, the second time harder. So a lower form may remain.", "Another quasi-random arrangement of the dopants changed 84 energies between phases by 24% on average, and 28 meV per formula unit at most."], "doubts": ["Some of these results are doubtful; see the notes after them."], "energy_over_the_monoclinic_phase_meV_per_formula_unit": {"antipolar orthorhombic (Pbca)": {"r²SCAN+rVV10": -47.5, "r²SCAN": -27.7, "PBEsol": -29.1, "HSE06": -13.6, "methods_agree_on_the_sign": "yes among these, but there is no value in LDA"}, "tetragonal (P4₂/nmc)": {"r²SCAN+rVV10": -38.6, "r²SCAN": -15.9, "PBEsol": -21.4, "HSE06": -6.3, "methods_agree_on_the_sign": "yes among these, but there is no value in LDA"}, "best-oriented polar": {"r²SCAN+rVV10": -21.3, "r²SCAN": -4.8, "PBEsol": -5.8, "HSE06": 4.9, "methods_agree_on_the_sign": "no among these, but there is no value in LDA"}}, "lowest_of_these": {"r²SCAN+rVV10": "antipolar", "r²SCAN": "antipolar", "PBEsol": "antipolar", "HSE06": "antipolar"}, "phases": {"polar orthorhombic (Pca2₁)": {"search": "PET-MAD relaxed 1 start, of which 0 kept this phase, and r²SCAN+rVV10 refined 1.", "not_found": "In r²SCAN+rVV10 it relaxed to a structure nearer to the cubic phase. It ended 0.26 Å rms from the pure cubic phase, with 1 atom over 0.7 Å from its sites, and 16% of the way to the polar phase. That end lies at -20.7 meV per formula unit from the monoclinic phase."}, "monoclinic (P2₁/c)": {"search": "PET-MAD relaxed 20 starts, of which 20 kept this phase, and r²SCAN+rVV10 refined 4.", "r²SCAN+rVV10": {"a_b_c_A": [5.116, 4.989, 5.431], "angles_deg": [97.1, 89.9, 90.0], "volume_per_cation_site_A3": 34.39, "by_element": {"Ca": {"coordination": 5.9, "bond_A": 2.25, "bader_charge_e": 1.56}, "Zr": {"coordination": 6.4, "bond_A": 2.114, "bader_charge_e": 2.67}, "O": {"coordination": 3.3, "bond_A": 2.122, "bader_charge_e": -1.34}}, "mean_stress_in_the_plane_GPa": -9.1}, "r²SCAN": {"a_b_c_A": [5.134, 4.999, 5.452], "angles_deg": [97.4, 89.9, 90.0]}, "PBEsol": {"a_b_c_A": [5.102, 4.977, 5.43], "angles_deg": [97.8, 89.9, 90.0]}, "gap_eV": {"r²SCAN+rVV10": 3.93, "r²SCAN": 3.97, "PBEsol": 3.52, "HSE06": 5.08}, "lowest_sites_found": [{"what": "anion vacancy", "bonded_sites": ["Ca", "Zr", "Zr"], "nearest_dopant_A": 2.0, "nearest_vacancy_A": 6.0}, {"what": "anion vacancy", "bonded_sites": ["Ca", "Zr", "Zr"], "nearest_dopant_A": 2.0, "nearest_vacancy_A": 6.0}]}, "antipolar orthorhombic (Pbca)": {"search": "PET-MAD relaxed 18 starts, of which 18 kept this phase, and r²SCAN+rVV10 refined 1.", "r²SCAN+rVV10": {"a_b_c_A": [5.116, 4.989, 5.296], "angles_deg": [90.0, 89.9, 90.0], "volume_per_cation_site_A3": 33.8, "by_element": {"Ca": {"coordination": 5.8, "bond_A": 2.311, "bader_charge_e": 1.59}, "Zr": {"coordination": 6.6, "bond_A": 2.139, "bader_charge_e": 2.68}, "O": {"coordination": 3.4, "bond_A": 2.142, "bader_charge_e": -1.35}}, "mean_stress_in_the_plane_GPa": -1.7}, "r²SCAN": {"a_b_c_A": [5.134, 4.999, 5.306], "angles_deg": [90.0, 89.9, 90.0]}, "PBEsol": {"a_b_c_A": [5.102, 4.977, 5.285], "angles_deg": [90.0, 89.8, 90.0]}, "gap_eV": {"r²SCAN+rVV10": 4.0, "r²SCAN": 4.07, "PBEsol": 3.59, "HSE06": 5.13}, "lowest_sites_found": [{"what": "anion vacancy", "bonded_sites": ["Ca", "Zr", "Zr"], "nearest_dopant_A": 2.0, "nearest_vacancy_A": 6.5}, {"what": "anion vacancy", "bonded_sites": ["Ca", "Zr", "Zr"], "nearest_dopant_A": 2.0, "nearest_vacancy_A": 6.5}]}, "tetragonal (P4₂/nmc)": {"search": "PET-MAD relaxed 19 starts, of which 19 kept this phase, and r²SCAN+rVV10 refined 2.", "r²SCAN+rVV10": {"a_b_c_A": [5.116, 4.989, 5.198], "angles_deg": [89.9, 90.2, 90.0], "volume_per_cation_site_A3": 33.17, "by_element": {"Ca": {"coordination": 7.2, "bond_A": 2.351, "bader_charge_e": 1.59}, "Zr": {"coordination": 6.7, "bond_A": 2.145, "bader_charge_e": 2.69}, "O": {"coordination": 3.4, "bond_A": 2.153, "bader_charge_e": -1.35}}, "mean_stress_in_the_plane_GPa": -5.2, "rms_shift_from_the_pure_phase_A": 0.17, "share_of_Hf_and_Zr_with_eight_bonds_of_those_that_vacancies_allow": 0.98}, "r²SCAN": {"a_b_c_A": [5.134, 4.999, 5.227], "angles_deg": [90.3, 90.4, 90.0]}, "PBEsol": {"a_b_c_A": [5.102, 4.977, 5.177], "angles_deg": [89.8, 90.2, 90.0]}, "gap_eV": {"r²SCAN+rVV10": 4.47, "r²SCAN": 4.52, "PBEsol": 3.92, "HSE06": 5.6}, "lowest_sites_found": [{"what": "anion vacancy", "bonded_sites": ["Ca", "Zr", "Zr", "Zr"], "nearest_dopant_A": 2.1, "nearest_vacancy_A": 5.6}, {"what": "anion vacancy", "bonded_sites": ["Zr", "Zr", "Zr", "Zr"], "nearest_dopant_A": 4.3, "nearest_vacancy_A": 5.6}]}, "best-oriented polar": {"search": "PET-MAD relaxed 18 starts, of which 18 kept this phase, and r²SCAN+rVV10 refined 2.", "r²SCAN+rVV10": {"a_b_c_A": [5.116, 4.989, 5.288], "angles_deg": [90.0, 89.2, 90.0], "volume_per_cation_site_A3": 33.74, "by_element": {"Ca": {"coordination": 6.8, "bond_A": 2.355, "bader_charge_e": 1.59}, "Zr": {"coordination": 6.6, "bond_A": 2.132, "bader_charge_e": 2.68}, "O": {"coordination": 3.4, "bond_A": 2.139, "bader_charge_e": -1.35}}, "mean_stress_in_the_plane_GPa": -4.5}, "r²SCAN": {"a_b_c_A": [5.134, 4.999, 5.301], "angles_deg": [90.0, 89.2, 90.0]}, "PBEsol": {"a_b_c_A": [5.102, 4.977, 5.275], "angles_deg": [90.0, 89.2, 90.0]}, "gap_eV": {"r²SCAN+rVV10": 4.23, "r²SCAN": 4.24, "PBEsol": 3.72, "HSE06": 5.34}}, "non-polar orthorhombic (Pbcn)": {"not_found": "It wasn't found without stress, so it wasn't tried as a film."}}, "r²SCAN+rVV10_structure_of_the_polar_start's_end": {"cell_A": [[10.232, 0.0, 0.0], [0.0, 9.978, 0.0], [-0.015, -0.075, 10.336]], "fractional_positions": {"Ca": "0.0042 0.0174 0.0178; 0.2435 0.5022 0.2592", "Zr": "0.0124 0.0039 0.5024; 0.0181 0.2518 0.2613; 0.9992 0.2499 0.7580; 0.0078 0.5181 0.0003; 0.9948 0.5010 0.5062; 0.0097 0.7580 0.2554; 0.0134 0.7466 0.7513; 0.2630 0.0029 0.2565; 0.2511 0.0068 0.7652; 0.2440 0.2622 0.0040; 0.2487 0.2535 0.5086; 0.2468 0.5009 0.7547; 0.2463 0.7590 0.0092; 0.2481 0.7533 0.5070; 0.5079 0.9994 0.0146; 0.4957 0.0026 0.5115; 0.5050 0.2601 0.2665; 0.4933 0.2568 0.7643; 0.4882 0.5069 0.0049; 0.4927 0.5024 0.5113; 0.4871 0.7391 0.2590; 0.5003 0.7484 0.7590; 0.7435 0.9839 0.2695; 0.7384 0.0165 0.7476; 0.7442 0.2407 0.0000; 0.7621 0.2399 0.4913; 0.7387 0.5068 0.2777; 0.7403 0.4970 0.7568; 0.7415 0.7424 0.0274; 0.7548 0.7560 0.5268", "O": "0.1626 0.1420 0.1397; 0.1208 0.1194 0.3786; 0.1365 0.1335 0.6280; 0.1219 0.1357 0.8696; 0.0948 0.3883 0.1321; 0.1279 0.3709 0.4030; 0.1030 0.3869 0.6487; 0.1283 0.3805 0.8894; 0.1214 0.6452 0.1153; 0.0955 0.6288 0.3816; 0.1353 0.6319 0.6246; 0.1237 0.6219 0.8700; 0.1240 0.8860 0.1518; 0.1451 0.8760 0.3882; 0.1104 0.8851 0.6369; 0.1327 0.8744 0.8837; 0.4202 0.1108 0.1635; 0.3668 0.1279 0.4052; 0.3879 0.1228 0.6559; 0.3642 0.1268 0.9107; 0.3856 0.3655 0.1159; 0.3914 0.3765 0.3796; 0.3562 0.3774 0.6233; 0.3743 0.3830 0.8690; 0.3781 0.6299 0.1362; 0.3637 0.6318 0.4027; 0.3857 0.6241 0.6504; 0.3685 0.6313 0.8939; 0.3652 0.8799 0.1162; 0.3959 0.8828 0.3695; 0.3595 0.8786 0.6195; 0.3984 0.8847 0.8687; 0.6683 0.0937 0.1112; 0.6195 0.1234 0.3697; 0.6353 0.1384 0.6189; 0.6082 0.1285 0.8721; 0.6556 0.3529 0.1619; 0.6356 0.3796 0.4141; 0.5972 0.3942 0.6633; 0.6247 0.3795 0.9056; 0.6251 0.6084 0.1287; 0.6051 0.6248 0.3758; 0.6358 0.6321 0.6274; 0.6218 0.6307 0.8781; 0.6097 0.8613 0.1538; 0.6439 0.8789 0.4091; 0.6050 0.8869 0.6511; 0.6713 0.8869 0.9043; 0.9000 0.2030 0.1153; 0.8731 0.1194 0.3689; 0.8871 0.1177 0.6223; 0.8613 0.1235 0.8698; 0.8835 0.3759 0.3606; 0.8505 0.3679 0.6237; 0.8758 0.3947 0.8866; 0.8767 0.5949 0.1512; 0.8476 0.6181 0.4147; 0.8892 0.6116 0.6588; 0.8887 0.6842 0.9081; 0.8635 0.8709 0.1393; 0.8928 0.8694 0.3964; 0.8577 0.8653 0.6691"}}, "notes_on_the_results": {"doubts": ["In LDA the stress-free polar phase wasn't kept, so it has no film.", "The cell that is listed as the monoclinic phase is strongly distorted, and lies 30% of the way to the tetragonal phase."]}, "run_times": ["one phase's search with PET-MAD, and its r²SCAN+rVV10 relaxations in our DFT code, 5 runs (94 atoms): 1,024 to 2,749 s each on 4 vCPUs (AMD EPYC).", "one phase's search with PET-MAD, and its r²SCAN+rVV10 relaxations in our DFT code, 5 runs (94 atoms): 1,686 to 4,144 s each on 8 vCPUs (AMD EPYC).", "tighter r²SCAN+rVV10 relaxations of the phases in our DFT code, 5 runs (94 atoms): 57 to 83 s each on 8 vCPUs (AMD EPYC 9755, Intel Xeon).", "one phase's r²SCAN+rVV10 relaxations in our DFT code as a clamped film, with starts and steps from PET-MAD, 5 runs (94 atoms): 148 to 570 s each on 8 vCPUs (AMD EPYC, AMD EPYC 9755, Intel Xeon).", "r²SCAN+rVV10 single points in our DFT code, with a search for lower electronic states and Bader charges (94 atoms): 772 s on 8 vCPUs (AMD EPYC 9755).", "the phases, bands and saddle relaxed again in r²SCAN, in our DFT code, with steps from PET-MAD (94 atoms): 250 s on 8 vCPUs (AMD EPYC 9755).", "tighter r²SCAN relaxations of the phases in our DFT code (94 atoms): 245 s on 8 vCPUs (AMD EPYC 9755).", "r²SCAN single points in our DFT code, with a search for lower electronic states (94 atoms): 302 s on 8 vCPUs (AMD EPYC 9755).", "the phases, bands and saddle relaxed again in PBEsol, in our DFT code, with steps from PET-MAD (94 atoms): 193 s on 8 vCPUs (AMD EPYC 9755).", "tighter PBEsol relaxations of the phases in our DFT code (94 atoms): 167 s on 8 vCPUs (AMD EPYC 9755).", "PBEsol single points in our DFT code, with a search for lower electronic states (94 atoms): 82 s on 8 vCPUs (AMD EPYC 9755).", "the phases, bands and saddle relaxed again in LDA, in our DFT code, with steps from PET-MAD (94 atoms): 164 s on 8 vCPUs (AMD EPYC 9755).", "HSE06 single points in our DFT code, with a search for lower electronic states (94 atoms): 29 s on one H100."]}